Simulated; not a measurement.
{"material": "amorphous SiO₂/largely crystalline HfO₂ with an oxide layer of 50% Dy and 50% Li", "family": "dipole layers between amorphous silica and largely crystalline hafnia", "design": {"dopant": "Li", "codopant": "Dy", "share": 50}, "added_cations_1e14_per_cm2": {"Dy": 3.63, "Li": 3.63}, "method": "Learned potentials made this structure. NEP89 quenched the two films, and PET-MAD relaxed them, and then, with every mass set to 25 u, melted the middle of the stack at 5000 K, held it at 3200 K for 4.5 ps, cooled it to 1400 K in 9 ps and then to 100 K, and relaxed it. r²SCAN in our DFT code at 500 eV (PAW, Γ point, dipole correction) then relaxed it for up to 12 steps, towards 0.12 eV/Å. Atoms tagged 0 stayed where the potentials put them, and those tagged 2 moved as one body. The undoped stacks' and crystalline oxides' values were calculated beforehand in our DFT code, with the same PAW files. A threshold shift is the vacuum step of a blank, which is the same stack with a layer of HfO₂, less this stack's. The learned potential is poor for open 4f shells, so it melted Y in place of Dy, and only the DFT relaxation tells the two apart. There Dy is trivalent, with its 4f electrons held in the core, so their levels are left out of the gap.", "check_against_measurements": "This method missed its check: for six elements, differences between mean shifts were 0.32 V off, where 0.25 was allowed and predicting no change gives 0.44. That supports a large change's direction, and not its size. The other quantities are unchecked. Measured with Dy alone, in other stacks: about −0.25 V from a 1 nm cap, of which an unknown share reached the interface (Van Elshocht et al., Journal of Vacuum Science and Technology B 27, 209, 2009). No measured shift was compared for Li.", "limits": "There is no silicon channel, gate metal or fixed charge, and the layer was put at the interface by hand. The potentials have no explicit long-range electrostatics. PET-MAD's energies favour large dipoles more than r²SCAN's do, so it probably exaggerates differences between layers. The slab's free faces can set its gap. The melt's height is fixed by an assumed volume for each oxide, which the added thickness mostly repeats.", "note": "This is one small glass. Its step scatters from glass to glass by 0.6 to 1.2 V, depending on the layer, so only the mean of many is a prediction. A state's shares are as our DFT code divides it among the atoms, and another division would give other shares.", "caution": "Some of these results are doubtful; see the notes after them.", "zero_of_the_shifts": "The blank only adds HfO₂ to HfO₂, which should shift nothing, yet its vacuum step lies 0.26 ± 0.05 V from that of the stack with no layer, for an unknown cause. So the zero of these shifts is unsure by about that much, and those from the blank were mostly more negative than the measured ones.", "threshold_shift_of_all_cells_V": {"mean": -0.614, "standard_error": 0.071, "cells": 128, "mean_from_the_stack_with_no_layer": -0.349}, "r2SCAN": {"vacuum_step_hafnia_less_silica_eV": -1.711, "slab_gap_eV": 4.362, "highest_filled_state_shares": {"O": 0.94, "Si": 0.0, "Hf": 0.04, "Li": 0.0, "Dy": 0.01}, "lowest_empty_state_shares": {"O": 0.4, "Si": 0.0, "Hf": 0.59, "Li": 0.0, "Dy": 0.01}, "threshold_shift_V": 0.435, "largest_force_left_eV_per_angstrom": 0.079, "dopants": {"Dy": {"effective_coordination_number": 5.91, "oxygen_bond_angstrom": 2.296, "share_of_its_oxygens_on_Si": 0.47, "share_of_its_oxygens_on_Hf": 0.74}, "Li": {"effective_coordination_number": 2.92, "oxygen_bond_angstrom": 1.904, "share_of_its_oxygens_on_Si": 0.9, "share_of_its_oxygens_on_Hf": 0.5}}, "Si_O_Si_bridges": 42, "oxygens_on_one_Si": 13, "O_O_bonds": 0}, "structure_from_the_learned_potentials": {"cell_angstrom": [10.5, 10.5, 27.0], "elements": "O O O O O O Si O Si Si Si O O O O O Si Si Si O O O O O O Si Si Si O O O Si O O O O Si O O O O Si O O O O Si Si O O Si Si O O Si O O O O O Si Si Si Si O O O Si O O O Si O O Hf O O Hf Hf Hf O O O Hf O O O O Hf O O O Hf O O Hf O O O O Hf O Hf O O Hf O O O O O O Hf Hf Hf O Hf Hf O O O Hf Hf O Hf O O O Hf O Hf O O O O O O O O Hf Hf O O Hf O O Li O Li Dy Li O O Dy Dy Li O O O Dy", "tags": "0100011001001011101011011001110111101000011011110111000011000001101010102222111211211221221221212221112212222111221111111222111212112121212222111111111111111111", "positions_angstrom": [[2.609, 7.785, 8.039], [7.776, 6.642, 9.54], [5.663, 5.964, 8.256], [4.306, 8.141, 6.091], [8.296, 1.01, 5.928], [6.673, 8.746, 10.518], [8.518, 0.113, 13.625], [8.242, 5.737, 7.251], [5.286, 4.387, 8.19], [0.019, 4.462, 11.722], [10.488, 8.053, 6.205], [6.395, 3.799, 7.181], [4.373, 6.658, 13.838], [2.153, 3.563, 5.471], [5.137, 3.748, 9.68], [1.008, 1.843, 9.447], [4.723, 7.087, 12.318], [8.825, 5.439, 5.765], [1.287, 8.231, 8.822], [3.838, 4.085, 7.528], [3.98, 1.547, 8.96], [6.109, 6.4, 11.7], [0.274, 1.742, 5.761], [10.423, 4.14, 10.118], [4.885, 3.071, 13.721], [6.728, 1.001, 6.258], [0.624, 3.317, 6.005], [4.301, 1.73, 12.928], [5.381, 0.545, 12.788], [1.35, 9.814, 9.06], [6.477, 1.127, 7.886], [5.282, 0.561, 8.844], [0.426, 3.162, 12.609], [5.782, 0.476, 10.372], [5.131, 8.705, 12.394], [6.797, 8.0, 7.275], [1.0, 3.41, 9.127], [1.538, 8.068, 5.687], [9.853, 0.628, 7.955], [2.889, 5.972, 6.016], [6.051, 10.086, 5.834], [1.809, 6.99, 11.594], [9.915, 0.203, 10.654], [4.785, 4.361, 5.111], [2.499, 3.762, 9.679], [3.428, 6.882, 11.382], [3.801, 2.821, 9.971], [0.213, 0.449, 9.317], [9.567, 6.902, 5.467], [1.182, 5.556, 11.942], [6.117, 9.953, 11.605], [7.288, 7.314, 10.913], [9.976, 4.324, 5.435], [4.895, 9.647, 8.156], [7.15, 6.618, 8.068], [6.222, 2.207, 5.274], [3.067, 1.168, 13.872], [1.133, 7.458, 10.212], [7.487, 4.775, 5.002], [0.604, 3.731, 7.56], [3.409, 4.463, 5.994], [5.507, 8.925, 6.837], [6.265, 3.812, 5.56], [5.992, 3.416, 14.873], [1.375, 7.965, 12.799], [0.049, 7.833, 7.857], [9.788, 9.581, 13.816], [2.859, 7.511, 6.456], [8.603, 7.51, 11.79], [9.984, 9.557, 5.856], [7.618, 10.056, 12.346], [9.77, 0.587, 6.348], [8.979, 3.866, 19.984], [1.986, 9.117, 19.991], [7.229, 0.031, 20.469], [3.729, 1.471, 21.998], [8.864, 4.911, 16.388], [5.342, 8.716, 17.928], [2.108, 3.968, 17.871], [5.481, 2.618, 21.572], [3.476, 7.746, 17.688], [7.108, 5.012, 18.265], [3.734, 9.162, 21.949], [0.099, 1.222, 16.669], [10.463, 5.457, 14.64], [1.982, 6.396, 20.181], [7.232, 6.722, 21.993], [0.283, 10.334, 18.395], [7.231, 5.281, 20.468], [1.982, 3.868, 19.987], [3.559, 2.636, 17.366], [5.484, 3.864, 19.985], [3.73, 0.03, 20.473], [9.114, 7.481, 16.215], [8.981, 9.115, 19.987], [9.541, 3.507, 14.317], [0.232, 6.722, 21.996], [5.479, 1.144, 20.184], [7.231, 1.472, 21.994], [7.266, 10.216, 18.388], [0.23, 6.22, 16.536], [3.658, 8.995, 14.992], [8.98, 2.619, 21.569], [3.732, 3.913, 21.943], [3.849, 4.927, 18.413], [1.983, 7.866, 21.573], [1.981, 1.145, 20.183], [0.23, 1.473, 21.996], [3.733, 6.72, 21.994], [7.123, 2.457, 18.113], [0.3, 7.759, 18.094], [2.197, 5.373, 16.381], [0.231, 0.032, 20.472], [3.731, 5.281, 20.468], [9.033, 8.809, 17.904], [3.744, 2.329, 11.522], [5.443, 3.668, 17.85], [3.424, 7.014, 15.716], [8.814, 2.308, 16.232], [7.33, 7.032, 14.458], [5.719, 4.641, 15.977], [5.482, 7.868, 21.569], [1.981, 2.618, 21.571], [0.23, 9.163, 21.947], [7.296, 6.337, 16.39], [3.699, 10.222, 18.271], [5.791, 2.158, 15.932], [8.981, 1.142, 20.181], [1.866, 9.038, 17.834], [5.479, 9.116, 19.985], [7.318, 0.857, 16.716], [0.658, 2.524, 15.213], [5.482, 6.393, 20.179], [9.109, 10.307, 16.577], [7.228, 9.164, 21.944], [0.325, 2.635, 18.004], [7.231, 3.915, 21.946], [7.241, 7.734, 17.916], [0.228, 3.914, 21.943], [0.231, 5.282, 20.469], [8.982, 7.868, 21.572], [8.982, 6.394, 20.182], [1.723, 0.015, 16.256], [8.859, 3.631, 17.902], [7.4, 3.749, 14.198], [5.623, 10.062, 16.46], [8.953, 9.297, 11.176], [7.383, 10.499, 14.781], [9.991, 1.651, 11.79], [5.893, 8.81, 14.544], [7.259, 4.999, 12.717], [9.119, 4.831, 12.471], [5.424, 7.358, 16.273], [1.683, 9.571, 14.174], [9.452, 7.218, 13.711], [1.787, 2.651, 13.757], [1.492, 7.843, 15.789], [0.235, 5.076, 18.269], [9.041, 1.614, 13.427], [3.822, 0.804, 16.187]]}, "structure_after_r2SCAN": {"cell_angstrom": [10.5, 10.5, 27.0], "elements": "O O O O O O Si O Si Si Si O O O O O Si Si Si O O O O O O Si Si Si O O O Si O O O O Si O O O O Si O O O O Si Si O O Si Si O O Si O O O O O Si Si Si Si O O O Si O O O Si O O Hf O O Hf Hf Hf O O O Hf O O O O Hf O O O Hf O O Hf O O O O Hf O Hf O O Hf O O O O O O Hf Hf Hf O Hf Hf O O O Hf Hf O Hf O O O Hf O Hf O O O O O O O O Hf Hf O O Hf O O Li O Li Dy Li O O Dy Dy Li O O O Dy", "tags": "0100011001001011101011011001110111101000011011110111000011000001101010102222111211211221221221212221112212222111221111111222111212112121212222111111111111111111", "positions_angstrom": [[2.609, 7.785, 8.039], [7.783, 6.678, 9.535], [5.663, 5.964, 8.256], [4.306, 8.141, 6.091], [8.296, 1.01, 5.928], [6.782, 8.838, 10.54], [8.631, 0.201, 13.634], [8.242, 5.737, 7.251], [5.286, 4.387, 8.19], [0.133, 4.53, 11.732], [10.488, 8.053, 6.205], [6.395, 3.799, 7.181], [4.473, 6.77, 13.85], [2.153, 3.563, 5.471], [5.161, 3.741, 9.675], [1.039, 1.865, 9.432], [4.801, 7.194, 12.325], [8.825, 5.439, 5.765], [1.29, 8.251, 8.814], [3.838, 4.085, 7.528], [3.98, 1.544, 8.969], [6.176, 6.494, 11.711], [0.274, 1.742, 5.761], [10.48, 4.178, 10.137], [4.993, 3.189, 13.699], [6.728, 1.001, 6.258], [0.624, 3.317, 6.005], [4.396, 1.827, 12.941], [5.485, 0.65, 12.807], [1.352, 9.837, 9.037], [6.477, 1.127, 7.886], [5.286, 0.562, 8.846], [0.54, 3.24, 12.633], [5.793, 0.512, 10.373], [5.217, 8.806, 12.408], [6.797, 8.0, 7.275], [1.028, 3.432, 9.124], [1.538, 8.068, 5.687], [9.853, 0.628, 7.955], [2.889, 5.972, 6.016], [6.051, 10.086, 5.834], [1.885, 7.066, 11.597], [9.937, 0.274, 10.652], [4.785, 4.361, 5.111], [2.527, 3.776, 9.679], [3.506, 7.014, 11.386], [3.822, 2.828, 9.973], [0.228, 0.482, 9.304], [9.567, 6.902, 5.467], [1.327, 5.598, 11.919], [6.2, 10.04, 11.62], [7.36, 7.385, 10.908], [9.976, 4.324, 5.435], [4.895, 9.647, 8.156], [7.15, 6.618, 8.068], [6.222, 2.207, 5.274], [3.182, 1.272, 13.913], [1.172, 7.518, 10.228], [7.487, 4.775, 5.002], [0.604, 3.731, 7.56], [3.409, 4.463, 5.994], [5.507, 8.925, 6.837], [6.265, 3.812, 5.56], [6.096, 3.52, 14.866], [1.439, 8.017, 12.82], [0.049, 7.833, 7.857], [9.894, 9.661, 13.818], [2.859, 7.511, 6.456], [8.682, 7.569, 11.776], [9.984, 9.557, 5.856], [7.703, 10.154, 12.37], [9.77, 0.587, 6.348], [9.101, 3.974, 19.99], [2.108, 9.225, 19.997], [7.351, 0.138, 20.476], [3.851, 1.579, 22.005], [8.984, 5.012, 16.386], [5.473, 8.833, 17.931], [2.231, 4.068, 17.873], [5.603, 2.726, 21.578], [3.598, 7.868, 17.686], [7.224, 5.126, 18.265], [3.856, 9.27, 21.956], [0.221, 1.338, 16.688], [10.59, 5.572, 14.648], [2.104, 6.503, 20.188], [7.354, 6.829, 22.0], [0.411, 10.451, 18.403], [7.352, 5.388, 20.474], [2.103, 3.975, 19.993], [3.684, 2.743, 17.371], [5.606, 3.972, 19.992], [3.852, 0.138, 20.479], [9.237, 7.588, 16.234], [9.102, 9.223, 19.994], [9.657, 3.62, 14.341], [0.354, 6.829, 22.002], [5.601, 1.251, 20.19], [7.353, 1.58, 22.0], [7.374, 10.325, 18.392], [0.36, 6.327, 16.535], [3.783, 9.106, 15.009], [9.102, 2.726, 21.576], [3.854, 4.021, 21.95], [3.967, 5.035, 18.42], [2.105, 7.974, 21.58], [2.103, 1.253, 20.189], [0.352, 1.581, 22.003], [3.855, 6.827, 22.001], [7.228, 2.568, 18.112], [0.433, 7.874, 18.1], [2.322, 5.482, 16.394], [0.353, 0.14, 20.478], [3.853, 5.388, 20.474], [9.16, 8.914, 17.909], [3.785, 2.369, 11.536], [5.561, 3.787, 17.856], [3.549, 7.124, 15.73], [8.937, 2.414, 16.254], [7.46, 7.144, 14.458], [5.824, 4.743, 15.968], [5.604, 7.975, 21.576], [2.103, 2.726, 21.578], [0.352, 9.271, 21.954], [7.42, 6.458, 16.388], [3.82, 10.336, 18.275], [5.906, 2.251, 15.902], [9.103, 1.25, 20.188], [1.989, 9.154, 17.84], [5.601, 9.223, 19.991], [7.433, 0.962, 16.715], [0.789, 2.676, 15.261], [5.604, 6.5, 20.186], [9.232, 10.421, 16.6], [7.35, 9.272, 21.95], [0.441, 2.738, 18.034], [7.353, 4.022, 21.952], [7.367, 7.845, 17.924], [0.35, 4.022, 21.949], [0.353, 5.39, 20.475], [9.104, 7.975, 21.579], [9.104, 6.502, 20.188], [1.837, 0.122, 16.257], [8.974, 3.742, 17.905], [7.516, 3.848, 14.209], [5.743, 10.168, 16.463], [8.972, 9.374, 11.151], [7.509, 10.583, 14.801], [10.112, 1.723, 11.804], [6.01, 8.92, 14.538], [7.386, 5.119, 12.733], [9.253, 4.94, 12.496], [5.554, 7.473, 16.278], [1.805, 9.649, 14.186], [9.583, 7.327, 13.691], [1.914, 2.779, 13.802], [1.616, 7.955, 15.782], [0.352, 5.186, 18.267], [9.162, 1.701, 13.464], [3.942, 0.902, 16.187]]}, "notes_on_the_results": {"known_limit": "Where our DFT code holds a lanthanide's 4f shell in the core, it uses pslibrary's PAW files with an added f projector. That projector was set by agreement with VASP, so a repeat in VASP isn't wholly independent. "}, "run_times": ["melt and quench of 2 cells with the learned potential PET-MAD, 64 runs (160 atoms): 2,082 to 7,195 s each on 4 vCPUs (AMD EPYC, Intel Xeon).", "r²SCAN relaxation in our DFT code, 128 runs (160 atoms): 103 to 866 s each on 16 vCPUs (AMD EPYC, Intel Xeon).", "HSE06 single point in our DFT code, 4 runs (160 atoms): 633 to 886 s each on 16 vCPUs (AMD EPYC, Intel Xeon)."]}